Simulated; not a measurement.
{"formula": "MgHfSe3", "space_group": "Cmc2_1", "property": "refractive index and optical absorption", "method": {"name": "r²SCAN+rVV10 by independent particles, moved to HSE06's gap, without excitons, local fields, phonons or spin–orbit coupling", "program": "dft", "known_error": "In our tests on 54 crystals with direct gaps over 1.2 eV, it missed the refractive index measured below the gap by 3% on average, while Abbe numbers were about a quarter too high, and absorption near the edge was often only half the measured."}, "notes": ["Local fields would lower the index and the absorption most for light polarised perpendicular to its layers. In our tests on four layered semiconductors, that index less the one within the layers was 0.2 to 0.6 too high, so a large birefringence may be half the real one, and a small one many times too small or of the wrong sign.", "The onsets share the error of HSE06's gap. In our tests on 150 semiconductors to which it gave 1 to 4 eV, HSE06 missed the measured gap by 0.3 eV on average, and was up to about 1 eV too narrow in ionic ones.", "Coordinates of k are in the reciprocal axes of the conventional cell.", "The remaining notes are on the crystal's structure and ground state.", "The gap in r²SCAN+rVV10 is typically 20 to 30% too narrow, by our tests."], "caution": "Some of these results are doubtful; see the notes after them.", "values": {"refractive_index_at_long_wavelengths": 2.72, "electronic_permittivity": 7.39, "refractive_index_at_589_nm": 3.08, "refractive_index_at_589_nm_by_polarisation": {"along a": 3.26, "along b": 2.85, "along c": 3.11}, "birefringence_at_long_wavelengths": 0.219, "birefringence_at_589_nm": 0.41, "abbe_number": null, "onset_of_direct_absorption_at_1_per_μm_eV": 2.23, "onset_above_band_gap_eV": 0.17, "onset_of_direct_absorption_at_10_per_μm_eV": 2.89, "direct_absorption_at_589_nm_per_μm": 0.21, "efficiency_of_an_ideal_solar_cell_0.5_μm_thick_by_direct_absorption_percent": 16.8}, "structure": {"cell": {"a": 3.818, "b": 19.094, "c": 6.702}, "sites": [["Mg", "4a", 0, 0.154, 0], ["Hf", "4a", 0, 0.3443, 0.0348], ["Se", "4a", 0, 0.0911, 0.3485], ["Se", "4a", 0, 0.2498, 0.6746], ["Se", "4a", 0, 0.418, 0.3398]], "relaxed_in": "r²SCAN+rVV10", "starting_structure": "a calculated one from the Alexandria database"}, "ground_state": {"method": "r²SCAN+rVV10", "program": "dft", "energy_above_hull_meV_per_atom": 101, "magnetic_order": "none"}, "notes_on_the_results": {"notes": ["Every transition is moved up by 0.43 eV, which makes the least direct gap 2.09 eV, as in HSE06. The band gap in HSE06 is 2.05 eV, and without phonons nothing is absorbed between the two.", "The transition across r²SCAN+rVV10's least direct gap, at a point near k = (0, 0, 0.2), is weak: its Kane energy 2|p|²/m is 0.14 eV, as a mean over polarisations (0.00 along a, 0.00 along b and 0.42 along c). The first transition at that point whose mean Kane energy is 1 eV or more lies 0.99 eV higher.", "Some polarisation reaches 1 per μm at 2.15 eV, and at 2.36 eV all of them do, a spread of 0.21 eV. By axis, it is first reached at 2.22 eV along a, 2.36 eV along b and 2.15 eV along c.", "Up to 9 eV, the mean ε₂, smoothed by 0.1 eV, has peaks of 9.6 at 4.2 eV and 7.9 at 6.9 eV.", "Light of 589 nm lies above the direct gap, so the index there is the real part of a complex one, which we haven't tested and which can change fast with the wavelength. The mean index rises by 0.4113 from 656 to 486 nm, for an Abbe number of 5.1, which doesn't count, since the crystal absorbs at or near those wavelengths.", "Sunlight (AM1.5G) offers 13.4 mA/cm² above the band gap of 2.05 eV, of which a film 500 nm thick on a mirror, with no reflection at its front, absorbs 10.5. With only the radiative loss of a perfect absorber with that gap, a film's efficiency would be 16.8%.", "Spin–orbit coupling, which is left out, narrows the least direct gap by 0.07 eV, and may move the onsets by as much."]}, "run_times": {"this_property": ["HSE06 single point with band energies (10 atoms, 36 k-points, bands at 7 k-points): 34 s on 16 vCPUs (AMD EPYC).", "r²SCAN+rVV10 single point with independent-particle optics (10 atoms, 60 k-points, 30-point k-mesh for the optics, 140 bands, k·p interpolation between the k-points): 69 s on 4 vCPUs (AMD EPYC).", "r²SCAN+rVV10 single point with independent-particle optics (10 atoms, 60 k-points, 1 k-point for the optics, 28 empty bands): 42 s on 4 vCPUs (AMD EPYC).", "Together these used 16 vCPU-minutes."]}}